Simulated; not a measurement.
{"formula": "AgCrS2", "space_group": "R3m", "property": "lattice thermal conductivity", "of": {"temperature_K": 600}, "method": {"name": "the phonons' Boltzmann equation by relaxation times, with three-phonon and isotope scattering but none by spins, and wave-like tunnelling between branches, on forces from r²SCAN", "program": "The DFT code and phono3py 4.13, with our own scripts for the force constants", "known_error": "In our tests near 300 K, some in PBEsol, crystals that were too anharmonic for this method or had imaginary modes came out at 0.3 to 4 times the measured value."}, "notes": ["The forces are those of the antiferromagnetic state that was calculated, at 0 K. Heat that the spins carry is left out, and so is their scattering of phonons. That scattering would lower the lattice's part, above all where the spins are disordered. In our test at 300 K, MnF₂, MnO and MnTe, and NiO and Fe₂O₃ with a U, came out at 0.7 to 1.4 times their measured conductivities, but Cr₂O₃ at 3.4 times.", "Wavevectors q are in the reciprocal axes of the conventional cell.", "The remaining notes are on the crystal's structure and ground state.", "A real form can lie above another if it is made at high pressure or temperature. DFT can also misrank two forms, as r²SCAN puts rutile above anatase, and hcp Co above bcc.", "r²SCAN can choose the wrong magnetic order, or give one to a crystal that really has none."], "caution": "Some of these results are doubtful; see the notes after them.", "values": {"conductivity_W_per_m_K": null}, "structure": {"cell": {"a": 3.529, "c": 20.387}, "sites": [["Ag", "3a", 0, 0, 0], ["Cr", "3a", 0, 0, 0.1537], ["S", "3a", 0, 0, 0.4206], ["S", "3a", 0, 0, 0.8816]], "relaxed_in": "r²SCAN", "starting_structure": "a measured one from the Crystallography Open Database"}, "ground_state": {"method": "r²SCAN", "program": "dft", "energy_above_hull_meV_per_atom": 13, "magnetic_order": "antiferromagnetic"}, "notes_on_the_results": {"notes": ["The conductivity isn't settled, since the fitted force constants give imaginary phonons, among them one of 14i cm⁻¹ at q = (1/3, 1/3, 0) (in the Brillouin zone of R3m), moving the atoms mostly perpendicular to c, with 100% of its kinetic energy on Ag, so the crystal may be unstable at 0 K in this method, though the error from the fit or the k-points can be as large in a soft mode.", "With the imaginary modes simply left out, phono3py gives 0.54 W/(m K) at 600 K, as a mean over directions, with principal values from 0.37 to 0.62. That is by relaxation times and tunnelling, and without four-phonon scattering. It may be far off, and counts as no value. In our test in DFT, five real crystals with modes of up to 110i cm⁻¹ came out at 0.3 to 1.9 times their measured conductivities.", "A separate calculation of its harmonic spectrum, by frozen waves, found no imaginary mode at its own wavevectors.", "The remaining notes are on the crystal's structure and ground state.", "The crystal lies 13 meV per atom above another structure of this formula, one built by analogy with a form of AuCrS₂, in space group R-3m.", "Without a U, the gap in r²SCAN of a compound with moments on an open d shell can be several times too narrow."]}, "run_times": {"this_property": ["Drawing of randomly displaced supercells: 1 s on 4 vCPUs (AMD EPYC).", "r²SCAN single point, 112 runs (spin-polarised): from 11 s (24 atoms, 18 k-points) to 38 s (40 atoms, 20 k-points) on 16 vCPUs (AMD EPYC), summing to 40 min.", "PBEsol+U single point, 2 runs (8 atoms, spin-polarised): 6 s (100 k-points) and 8 s (289 k-points) on 4 vCPUs (AMD EPYC).", "PBEsol+U relaxation (8 atoms, 100 k-points, spin-polarised, 5 steps): 12 s on 4 vCPUs (AMD EPYC).", "PBEsol+U single point with band energies, 2 runs (8 atoms, 289 k-points, spin-polarised): 15 s (bands at 25 k-points) and 28 s (bands at 112 k-points) on 4 vCPUs (AMD EPYC).", "PBEsol+U DFPT permittivity and Born charges with their ground state (8 atoms, 196 k-points, 448-point k-mesh for the field's response in a reduced basis, 1,920-point k-mesh for the sum of the electric susceptibility, spin-polarised): 4.2 min on 16 vCPUs (AMD EPYC).", "phono3py, harmonic phonons, after a fit of force constants to given forces (4 atoms, 3,969 q-points): 11 s on 16 vCPUs (AMD EPYC).", "phono3py, phonon Boltzmann transport by relaxation times with three-phonon scattering, after a fit of force constants to given forces (4 atoms, 3,969 q-points): 3.3 min on 16 vCPUs (AMD EPYC).", "Together these used 13 vCPU-hours."]}}